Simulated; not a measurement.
{"material": "amorphous Sb₃₈Ge₂₉Se₃₃", "nominal_atomic_percent": {"Ge": 29.0, "Sb": 38.0, "Se": 33.0}, "how_its_cells_were_made": "A learned potential (a NEP) cooled 6 melts of about 100 atoms (starting temperature 1200 K) at 0.7 K/ps, under 0.3 GPa, and another, PET-MAD, annealed them. VASP, in r²SCAN+rVV10 without spin, then relaxed each glass's atoms and volume at 0 K. The melts were cooled under a load, which was chosen to bring six trial glasses near their measured densities. So fast a quench leaves more disorder than a real glass has, and the composition may really crystallise or unmix.", "cell": "Number 2 of 6. One cell's values scatter about the glass's.", "atoms_in_the_cell": {"Ge": 29, "Sb": 38, "Se": 33}, "structure": {"method": "A learned potential's quench, last relaxed in r²SCAN+rVV10 by our DFT code.", "cubic_cell_side_angstrom": 14.242, "positions_angstrom": {"Ge": [[7.0, 1.14, 12.06], [9.92, 9.29, 10.24], [8.83, 11.19, 6.86], [12.42, 3.92, 8.16], [3.46, 8.12, 0.45], [3.94, 4.2, 5.85], [11.89, 5.17, 4.93], [5.95, 9.29, 4.19], [1.93, 12.95, 6.29], [3.66, 0.22, 7.21], [2.21, 8.26, 2.72], [10.16, 8.58, 2.2], [9.47, 8.86, 6.3], [6.7, 0.05, 1.5], [6.58, 7.18, 10.67], [6.95, 9.11, 0.16], [10.4, 2.83, 0.16], [2.44, 3.32, 9.12], [9.16, 14.06, 12.05], [10.86, 12.47, 6.38], [8.54, 6.1, 9.44], [12.07, 12.39, 10.11], [2.45, 9.64, 4.76], [13.59, 12.51, 3.62], [3.18, 8.51, 11.84], [9.83, 6.17, 1.57], [11.41, 1.56, 3.98], [6.65, 12.55, 13.98], [11.45, 11.4, 4.24]], "Sb": [[0.13, 0.77, 12.95], [3.25, 0.87, 9.79], [10.66, 7.49, 8.41], [0.31, 6.3, 10.06], [1.19, 11.05, 8.06], [11.82, 3.27, 10.62], [0.31, 13.57, 10.43], [5.78, 2.36, 10.0], [13.17, 1.39, 7.89], [13.45, 7.98, 0.07], [3.1, 0.48, 0.01], [7.33, 3.98, 4.12], [3.85, 3.37, 2.59], [9.97, 12.33, 2.19], [10.69, 0.94, 6.54], [14.17, 5.77, 7.21], [12.89, 3.96, 0.06], [8.15, 14.02, 3.76], [7.57, 4.77, 7.04], [4.09, 10.37, 8.4], [5.62, 12.78, 7.76], [6.88, 2.45, 0.19], [4.16, 3.22, 13.97], [1.26, 12.41, 1.73], [5.03, 5.71, 3.74], [1.71, 11.81, 12.36], [8.98, 3.61, 10.32], [1.42, 3.36, 6.65], [4.33, 5.04, 10.17], [8.67, 7.88, 12.19], [5.16, 1.77, 5.62], [7.24, 1.91, 7.6], [11.68, 5.65, 12.3], [8.03, 10.99, 9.42], [6.76, 11.79, 5.28], [8.96, 4.82, 12.97], [1.32, 4.68, 2.13], [6.53, 8.73, 8.51]], "Se": [[11.01, 0.77, 13.23], [1.41, 6.39, 4.07], [11.34, 9.66, 0.47], [5.45, 13.57, 12.18], [0.86, 3.88, 10.86], [13.11, 3.2, 4.06], [7.57, 7.8, 5.31], [5.05, 5.56, 7.61], [3.03, 11.94, 4.41], [9.61, 2.23, 2.44], [9.56, 5.59, 3.94], [0.81, 9.39, 11.98], [0.15, 9.36, 2.08], [4.54, 14.13, 2.29], [13.75, 12.61, 13.9], [8.24, 10.01, 2.36], [4.07, 10.74, 11.06], [5.2, 10.82, 0.44], [2.69, 7.27, 9.55], [12.27, 11.28, 7.96], [4.2, 8.72, 6.03], [0.04, 14.04, 5.34], [10.02, 13.71, 9.83], [11.66, 10.46, 11.44], [5.67, 7.07, 0.79], [8.72, 11.86, 12.98], [0.5, 9.5, 6.12], [12.18, 14.13, 2.4], [1.84, 6.22, 0.05], [12.34, 5.99, 1.75], [11.3, 8.99, 4.48], [1.28, 0.81, 1.89], [10.51, 4.04, 6.7]]}}, "density": {"method": "The volume that VASP's r²SCAN+rVV10 gave after the learned potential's quench.", "known_error": "It was about 4% under the measured density in 32 chalcogenide glasses and films.", "g_per_cm3": 5.37}, "thermal_conductivity": {"method": "Calculated by the harmonic theory of Allen and Feldman, in r²SCAN+rVV10 without spin, by our plane-wave PAW DFT code. That relaxed the cell's atoms again at its volume, to 0.003 eV/Å, and found its force constants by perturbation theory, at 300 eV and Γ. They were interpolated to 4×4×4 wavevectors. The long-ranged forces of the Born charges are left out in this cell, where the filled and empty levels at that k-point, which may be a defect's, lie within 0.5 eV, and the levels there are smeared by 0.05 eV. A mode's diffusivity sums its couplings to the others by the heat flux, and we gave that sum's delta function a Gaussian's standard deviation of 0.38 meV, which is four spacings of the lower half of the modes. The modes have Bose–Einstein statistics, and the structure is frozen at every temperature. Anharmonicity, the long free paths of sound waves, any electrons' heat and a film's interfaces are left out.", "known_error": "It usually reads low, and it failed its check on changes. For about 35 chalcogenide glasses and films at room temperature, it gave a median of about 0.75 of the measured value, and 0.6 to 1.15 for eight in ten. Most bulk selenides read about 0.7, as did Ge₂Sb₂Te₅, the best-measured film, while one laboratory's films and two Te-rich glasses mostly read high. It followed the changes among bulk Ge–Ga–Se glasses, but among like tellurides it did worse than assuming none. Other temperatures are unchecked, and many such glasses soften or crystallise below 600 K.", "cautions": ["Some of these results are doubtful; see the notes after them."], "at_300_k_w_per_m_k": 0.172, "along_x_y_and_z_at_300_k_w_per_m_k": [0.181, 0.152, 0.181], "by_temperature_w_per_m_k": {"100 K": 0.158, "150 K": 0.166, "200 K": 0.169, "250 K": 0.171, "300 K": 0.172, "400 K": 0.172, "500 K": 0.173, "600 K": 0.173}, "notes_on_the_results": {"cautions": ["In this cell, some interpolated modes away from Γ are imaginary, and are left out."]}}, "run_times": ["r²SCAN+rVV10 relaxation, perturbation theory and Allen–Feldman sums in our DFT code (100 atoms): 866 s on 16 vCPUs (AMD EPYC)."]}